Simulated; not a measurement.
{"material": "amorphous Hf₈₁Mg₁₉ oxide", "family": "amorphous high-κ oxides", "design": {"base": "Hf", "second": "Mg", "second_percent": 19, "third": null, "third_percent": 0, "fourth": null, "fourth_percent": 0, "nitrogen": 0}, "nominal_atomic_percent": {"Hf": 28.83, "Mg": 6.76, "O": 64.41}, "method": "One cell of this glass, which learned potentials quenched from the melt and DFT then relaxed. One cell's values scatter about the glass's. Springs kept the hot anions from pairing. So fast a quench leaves more disorder than a real glass has, and the composition may really crystallise or unmix. VASP then calculated the cells in r²SCAN+rVV10 at one k-point, without spin. A cell counts as relaxed if no force is over 0.15 eV/Å. A learned potential proposes how the ions follow a strain or a field, and directions in which it slides are pinned. That can leave one cell's modulus a fifth too high. The moduli are Voigt's averages, an upper bound. Neighbours are counted within 1.32 times the cation's usual distance to its three nearest anions, and their means are over the cations. The mean bond length averages each kind of bond's median. The formation energy is from the elements' crystals and molecules, whose runs had their own cutoff and k-meshes, with no correction. The electrons' responses are plain r²SCAN's. The spectrum is of independent electrons on a finer mesh, with the empty bands raised by HSE06's shift. Tauc's line is fitted where α is 30,000 to 200,000 per cm, and no gap is given where it ends well below the cells' lowest transitions. The index is at 633 nm, from ε∞ in a finite field, with that spectrum's dispersion.", "check_against_measurements": {"summary": "Against measurements on dense films and bulk glasses of oxides and oxynitrides, this method's mean error, and its root-mean-square error in a change, were: density 1% low and 5% (45 cases); Young's modulus 18% low and 21% (29 cases); index 1% high and 3% (34 cases); dielectric constant κ 3% low and 37% (76 cases); Tauc gap 13% low and 23% (31 cases, and 1 with no value). Over amorphous materials of all sorts, they were 1% high and 2% for 50 bond lengths, and 1% high and 13% for 53 coordination numbers. No formation energy or thermal conductivity was compared.", "properties": {"density": {"bar": "met", "least_change_taken_as_resolved": "12%"}, "Young's modulus": {"bar": "missed, with an error in a change of 21% (23% among films), against a bar of 11% and 64% for predicting no change", "least_change_taken_as_resolved": "26%"}, "refractive index": {"bar": "missed, with an error in a change of 4.1% among films, against a bar of 3.5% and 19% for predicting no change", "least_change_taken_as_resolved": "7%"}, "dielectric constant κ": {"bar": "missed, with an error in a change of 37% (45% among films), against a bar of 15% and 90% for predicting no change", "least_change_taken_as_resolved": "57%"}, "Tauc gap": {"bar": "missed, with an error in a change of 23%, against a bar of 9% and 39% for predicting no change", "least_change_taken_as_resolved": "26%"}, "mean bond length": {"bar": "missed, with an error in a change of 2.7% among films, against a bar of 2% and 22% for predicting no change", "least_change_taken_as_resolved": "4%"}, "mean coordination number": {"bar": "missed, with an error in a change of 13% (15% among films), against a bar of 10% and 69% for predicting no change", "least_change_taken_as_resolved": "17%"}}}, "atoms_in_the_cell": {"Hf": 29, "Mg": 7, "O": 65}, "density_g_per_cm3": 8.611, "youngs_modulus_gpa": 132.612, "mean_coordination": 5.972, "mean_bond_length_angstrom": 2.085, "formation_energy_ev_per_atom": -3.603, "static_dielectric_constant": 18.099, "refractive_index": 2.032, "tauc_gap_ev": 5.498, "bulk_modulus_gpa": 126.613, "shear_modulus_gpa": 50.026, "electronic_dielectric_constant": 4.013, "hse06_gap_between_levels_at_gamma_ev": 5.305, "failures": [], "structure_from_the_learned_potential": {"cubic_cell_side_angstrom": 10.734, "positions_angstrom": {"Hf": [[3.933, 9.318, 7.499], [5.429, 5.284, 3.112], [10.274, 10.396, 6.312], [2.775, 2.293, 2.431], [8.372, 3.145, 4.662], [9.091, 6.584, 5.023], [2.977, 1.109, 9.951], [0.494, 2.685, 7.466], [8.072, 5.52, 8.038], [5.282, 6.656, 9.701], [9.765, 1.353, 2.6], [5.911, 7.317, 6.093], [3.096, 4.779, 7.63], [7.887, 9.558, 4.113], [5.812, 4.011, 6.09], [8.167, 4.216, 0.406], [8.138, 1.983, 7.689], [3.967, 9.867, 4.275], [4.838, 3.785, 0.294], [6.696, 1.236, 10.175], [9.826, 9.8, 10.069], [2.263, 5.253, 4.648], [2.393, 8.526, 9.895], [8.06, 7.316, 1.581], [2.912, 1.793, 6.033], [5.439, 9.21, 1.123], [0.624, 7.484, 7.397], [1.413, 10.162, 1.754], [10.577, 4.589, 2.657]], "Mg": [[1.888, 4.479, 10.4], [6.187, 0.349, 6.323], [2.777, 6.729, 1.628], [6.153, 1.869, 2.554], [1.151, 7.922, 4.066], [10.555, 6.457, 10.73], [7.758, 9.167, 7.921]], "O": [[6.516, 7.725, 0.198], [4.178, 4.653, 4.748], [0.975, 1.1, 6.007], [1.072, 7.083, 9.34], [3.883, 7.564, 8.514], [5.873, 6.889, 4.141], [3.466, 1.298, 4.119], [10.071, 1.11, 8.083], [2.68, 2.88, 0.4], [9.717, 6.284, 7.007], [1.807, 3.901, 3.198], [8.246, 2.476, 9.698], [4.626, 3.078, 2.264], [7.165, 9.064, 2.27], [1.032, 1.293, 2.553], [8.999, 7.821, 3.382], [5.936, 9.164, 7.186], [4.776, 2.047, 9.916], [6.948, 2.214, 5.915], [5.943, 0.384, 1.127], [0.072, 8.463, 5.653], [6.671, 2.868, 0.867], [3.709, 4.995, 9.577], [1.287, 10.321, 10.217], [7.013, 5.529, 1.817], [1.273, 4.167, 8.603], [6.903, 7.113, 8.306], [9.607, 3.115, 1.424], [2.258, 1.675, 8.168], [9.879, 9.048, 8.083], [3.907, 10.099, 9.456], [8.293, 10.733, 6.5], [9.391, 5.729, 1.412], [7.819, 8.193, 5.647], [1.867, 3.619, 6.135], [3.094, 0.429, 1.266], [7.377, 5.633, 5.978], [9.653, 10.579, 4.234], [6.032, 10.346, 4.46], [2.7, 6.779, 3.553], [4.116, 0.235, 6.333], [4.047, 8.369, 5.643], [7.899, 1.612, 3.332], [6.338, 4.937, 10.056], [7.956, 10.292, 9.79], [4.4, 8.894, 2.675], [2.05, 6.209, 6.569], [9.445, 3.225, 6.543], [1.899, 9.082, 7.753], [8.835, 4.955, 3.885], [1.56, 8.255, 1.07], [0.298, 6.039, 4.237], [9.379, 8.06, 0.148], [10.092, 10.538, 1.272], [9.185, 5.202, 9.653], [3.986, 7.822, 0.242], [1.148, 5.443, 1.119], [6.472, 3.813, 4.091], [4.309, 5.465, 1.404], [10.205, 2.853, 3.903], [7.08, 3.837, 7.762], [6.468, 0.99, 8.205], [1.973, 9.623, 3.628], [4.941, 5.69, 7.068], [4.219, 3.123, 6.979]]}}, "structure_relaxed_by_dft": {"cubic_cell_side_angstrom": 10.719, "positions_angstrom": {"Hf": [[3.923, 9.313, 7.494], [5.415, 5.268, 3.097], [10.271, 10.366, 6.308], [2.776, 2.296, 2.419], [8.358, 3.139, 4.657], [9.069, 6.571, 5.016], [2.971, 1.114, 9.936], [0.494, 2.677, 7.452], [8.052, 5.502, 8.027], [5.272, 6.65, 9.686], [9.76, 1.355, 2.607], [5.897, 7.312, 6.091], [3.101, 4.778, 7.614], [7.879, 9.545, 4.107], [5.807, 3.998, 6.079], [8.155, 4.216, 0.408], [8.125, 1.959, 7.682], [3.958, 9.852, 4.275], [4.835, 3.789, 0.281], [6.674, 1.243, 10.166], [9.81, 9.816, 10.044], [2.252, 5.246, 4.647], [2.385, 8.514, 9.876], [8.049, 7.318, 1.569], [2.907, 1.794, 6.017], [5.425, 9.206, 1.114], [0.618, 7.459, 7.39], [1.415, 10.159, 1.748], [10.561, 4.587, 2.652]], "Mg": [[1.883, 4.482, 10.38], [6.178, 0.337, 6.322], [2.773, 6.726, 1.624], [6.146, 1.887, 2.558], [1.131, 7.907, 4.034], [10.536, 6.456, 10.715], [7.748, 9.13, 7.914]], "O": [[6.511, 7.72, 0.191], [4.171, 4.653, 4.749], [0.977, 1.093, 6.002], [1.082, 7.05, 9.325], [3.87, 7.552, 8.503], [5.883, 6.861, 4.14], [3.477, 1.296, 4.102], [10.065, 1.091, 8.087], [2.665, 2.878, 0.395], [9.698, 6.264, 6.998], [1.806, 3.896, 3.185], [8.234, 2.471, 9.683], [4.623, 3.112, 2.264], [7.143, 9.052, 2.271], [1.042, 1.29, 2.559], [8.987, 7.816, 3.376], [5.922, 9.156, 7.188], [4.765, 2.052, 9.898], [6.931, 2.199, 5.904], [5.928, 0.398, 1.139], [0.062, 8.428, 5.639], [6.659, 2.872, 0.868], [3.709, 4.989, 9.561], [1.292, 10.322, 10.203], [7.001, 5.516, 1.805], [1.279, 4.15, 8.588], [6.894, 7.106, 8.289], [9.591, 3.108, 1.426], [2.262, 1.669, 8.149], [9.869, 9.018, 8.078], [3.916, 10.086, 9.453], [8.284, 10.704, 6.503], [9.377, 5.732, 1.412], [7.805, 8.178, 5.647], [1.862, 3.618, 6.122], [3.1, 0.435, 1.266], [7.363, 5.612, 5.975], [9.657, 10.563, 4.242], [6.02, 10.307, 4.466], [2.693, 6.771, 3.544], [4.102, 0.231, 6.316], [4.044, 8.352, 5.643], [7.89, 1.587, 3.332], [6.343, 4.934, 10.027], [7.935, 10.285, 9.78], [4.399, 8.883, 2.671], [2.041, 6.201, 6.556], [9.428, 3.196, 6.528], [1.884, 9.072, 7.741], [8.817, 4.943, 3.872], [1.558, 8.247, 1.067], [0.291, 6.023, 4.226], [9.369, 8.069, 0.143], [10.077, 10.541, 1.261], [9.175, 5.2, 9.64], [3.978, 7.817, 0.238], [1.149, 5.442, 1.122], [6.46, 3.797, 4.081], [4.312, 5.48, 1.376], [10.198, 2.852, 3.902], [7.07, 3.814, 7.748], [6.447, 0.986, 8.196], [1.969, 9.607, 3.623], [4.94, 5.679, 7.071], [4.206, 3.121, 6.965]]}}, "run_times": ["melt and quench on the learned potential PET-MAD-S 1.6 (with VASP's single points, to correct its pressure), 6 runs (99 to 101 atoms): 6,379 to 6,593 s each on 4 vCPUs (AMD EPYC).", "r²SCAN+rVV10 relaxation in VASP, 6 runs (99 to 101 atoms): 293 to 473 s each on 16 vCPUs (AMD EPYC, Intel Xeon).", "r²SCAN response to a field in VASP, 4 runs (99 to 101 atoms): 858 to 1,734 s each on 16 vCPUs (AMD EPYC, Intel Xeon).", "r²SCAN+rVV10 force constants in VASP, 4 runs (99 to 101 atoms): 627 to 842 s each on 16 vCPUs (AMD EPYC).", "r²SCAN+rVV10 elastic constants in VASP, 6 runs (99 to 101 atoms): 774 to 1,447 s each on 16 vCPUs (AMD EPYC, Intel Xeon).", "HSE06 levels in VASP, 4 runs (99 to 101 atoms): 290 to 336 s each on 16 vCPUs (AMD EPYC).", "r²SCAN optical spectrum in VASP, 4 runs (99 to 101 atoms): 483 to 778 s each on 16 vCPUs (AMD EPYC, Intel Xeon)."]}